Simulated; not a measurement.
{"formula": "Rb3BiSe3", "space_group": "P2_13", "property": "surface energy and band edges", "of": {"face": "(2 1 0)", "termination": "Bi, with Rb at 0.11 Å beneath it as cut"}, "method": {"name": "r²SCAN+rVV10 on a slab, with HSE06 for the band edges that are marked so", "program": "dft", "known_error": "In our tests on ten faces, ionisation energies were on average 0.4 eV off in HSE06 and 0.8 in r²SCAN, and up to 1.1 and 1.7 too low (MgO), and seven faces' affinities 0.3 and 0.4 eV off on average, and up to 0.9 and 1.2; the surface energy is untested."}, "notes": ["The band edges are the crystal's own, and leave out the face's states in the gap.", "The cut breaks 12.3 Rb–Se (3.37 to 3.65 Å) and 0.9 Bi–Se (2.67 Å) bonds per nm², for the two new faces together.", "The slab is bare and stoichiometric. A learned potential (PET-OMat) chose its cut and starting positions, from which r²SCAN+rVV10 relaxed it, with its middle held. A reconstruction may have been missed.", "The remaining notes are on the crystal's structure and ground state.", "Without spin–orbit coupling, the gap in r²SCAN+rVV10 of a compound of Pb, Bi or Po can be far wider than the real one, as it is in PbTe and Bi₂Te₃.", "With spin–orbit coupling a gap in r²SCAN+rVV10 is usually too narrow, so it needn't be nearer the real one than the gap without."], "caution": "Some of these results are doubtful; see the notes after them.", "structure": {"cell": {"a": 10.08}, "sites": [["Rb", "4a", 0.07, 0.07, 0.07], ["Rb", "4a", 0.3141, 0.3141, 0.3141], ["Rb", "4a", 0.8239, 0.8239, 0.8239], ["Bi", "4a", 0.5343, 0.5343, 0.5343], ["Se", "12b", 0.0015, 0.2177, 0.3893]], "relaxed_in": "r²SCAN+rVV10", "starting_structure": "a calculated one from the Materials Project", "slab": {"atoms": 140, "thickness_A": 22.5, "surface_cell": {"a": 10.08, "b": 22.54, "gamma": 90.0}}}, "values": {"surface_energy_J_per_m2": 0.37, "ionisation_energy_eV": 4.27, "electron_affinity_eV": 1.88, "ionisation_energy_hse06_eV": 4.56, "electron_affinity_hse06_eV": 1.67, "gap_at_face_eV": 1.11, "filled_surface_states_above_valence_top_eV": 0.82, "empty_surface_states_below_conduction_bottom_eV": 0.46, "tensile_surface_stress_averaged_over_directions_N_per_m": 0.1, "outer_atoms_move_out_from_slab_middle_A": {"Bi": 0.32}}, "ground_state": {"method": "r²SCAN+rVV10", "program": "dft", "energy_above_hull_meV_per_atom": 0, "magnetic_order": "none"}, "notes_on_the_results": {"notes": ["Relaxing forms new Bi–Se bonds of 2.81 Å in place of severed ones.", "It moves Se atoms by up to 1.7 Å, so the values are of a face that has rearranged, and may no longer end as it was cut.", "The values leave out spin–orbit coupling, which takes the crystal's gap from 2.40 to 2.07 eV, and can move both band edges.", "Another cut of this face, which the learned potential puts about as low or lower, wasn't calculated to the end or failed a check.", "The remaining notes are on the crystal's structure and ground state.", "The ground state's band edges weren't searched for again with spin–orbit coupling, so its gap with that may be too wide."]}, "run_times": {"this_property": ["The learned potential PET-OMat, first guess at the structure, which DFT may not use (28 atoms): 9 s on 4 vCPUs (AMD EPYC).", "The learned potential PET-OMat, screening and relaxations of candidate slabs, 3 runs (at most 128 atoms): from 71 s (1 face) to 7.0 min (8 faces) on 16 vCPUs, summing to 10 min.", "r²SCAN+rVV10 relaxation in a fixed cell, 8 runs (cell with vacuum): from 44 s (56 atoms, 4 k-points, 6 steps) to 6.8 min (140 atoms, 2 k-points, 6 steps) on 16 vCPUs, summing to 25 min.", "r²SCAN+rVV10 single point, 11 runs (cell with vacuum): from 20 s (56 atoms, 4 k-points) to 1.9 min (84 atoms, 4 k-points) on 16 vCPUs, summing to 11 min.", "r²SCAN+rVV10 single point, 3 runs (28 atoms): from 41 s to 77 s (both of those: 12 k-points) on 4 vCPUs (Intel Xeon), summing to 2.7 min.", "r²SCAN+rVV10 single point with band energies, 5 runs: from 8 s (28 atoms, 3×3×3 k-mesh, bands at 1 k-point) to 5.9 min (140 atoms, 2 k-points, bands at 9 k-points, cell with vacuum) on 16 vCPUs (AMD EPYC), summing to 16 min.", "r²SCAN+rVV10 single point with band energies (28 atoms, 2×2×2 k-mesh, bands at 1 k-point): 37 s on 4 vCPUs (Intel Xeon).", "HSE06 single point with band energies (28 atoms, 2×2×2 k-mesh, bands at 3 k-points): 43 s on 32 vCPUs (AMD EPYC).", "HSE06 single point, 3 runs (cell with vacuum): from 2.0 min (56 atoms, 4 k-points) to 4.1 min (84 atoms, 2 k-points) on 16 vCPUs, summing to 9.7 min.", "Together these used 20 vCPU-hours.", "These runs were for 4 cuts of its faces together."]}}